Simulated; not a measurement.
{"material": "Ru9Zn7Sb8", "space_group": "Fm-3m (225)", "method": "Plane-wave PAW DFT in our DFT code, on a perfect, fully ordered crystal, which may really be disordered, or stable only at another pressure or temperature. The main method, r²SCAN, relaxed it at 0 K within its space group, and searched its primitive cell for a lower electronic or magnetic state. Its Fermi surface is in r²SCAN, PBEsol, LAK (the meta-GGA of Lebeda, Aschebrock and Kümmel), HSE06 and r²SCAN with spin–orbit coupling, all from that structure and any moments, with no further search. Spin–orbit coupling is left out unless it's named. The interpolated bands were cut into sheets at a row of energies, for a thermal mean at 295 K, and Chambers's formula was summed over the electrons' semiclassical orbits on them, without magnetic breakdown. Except in any section on phonons, the scattering isn't calculated. Every state is assumed to have either the same mean free path λ or the same relaxation time, whose size then cancels from the weak-field Hall coefficient. In r²SCAN, PBEsol, LAK and r²SCAN with spin–orbit coupling the sheets are the program's coarser ones, since the run with the usual ones failed. The Hall tensors for assumed scattering in r²SCAN, PBEsol, LAK and r²SCAN with spin–orbit coupling, at 295 K, and any bands' parts of them, come instead from further runs, in which our own code summed the weak-field limit of Chambers's formula over the sheets' triangles, with no orbits. Those sheets were cut at the usual accuracy.", "definitions": "The Hall tensor R is that of E = (R B) × J, and is negative for electrons. Its mean is a third of its trace. The Hall density is 1/|eR|, from that mean, and counts the carriers only for a single round pocket. ρλ is the resistivity times an equal path, and its mean is that of the mean conductivity. The Hall mobility is the size of the mean R over the mean resistivity, so in an anisotropic metal it mixes directions. It's left out where the anisotropy is extreme, or puts it above the mobility for every choice of axes. The ballistic conductance is per area of the named plane. x lies along a, y in the plane of a and b, and z at right angles to both.", "tests": "Our tests, as shares of a Hall tensor's largest component (or of 0.5e-10 m³/C, if that is more), for assumed scattering: in the main method, finer meshes and sheets moved about 4,000 metals' tensors at 0 K by a median 0.3%, about one in 100 by over 10%, and the worst by 56%. Our own sum over the triangles stands in for the orbits where the usual sheets failed, where ρλ differs over tenfold between directions, or where the tensors at 0 and 295 K lie very far apart. In PBEsol, VASP with BoltzTraP2 repeated 131 cells of up to 8 atoms within a median 2.5% for equal paths and 5% for equal times, though a tenth were over about 20% off, and the worst 73%. The finer settings moved the mean transverse magnetoresistance at 100 T nm by a median 0.3% of itself and up to 20%, where it's over 0.001%. HSE06's k-mesh is twice as coarse as the others', and neither it nor the phonons' meshes were tested.", "lab_check": "Our Hall coefficients missed their lab check, which was fixed beforehand for equal paths. In 15 nonmagnetic compounds at room temperature, two of them silicides and none an aluminide, the main method's differed from the measured ones by a median 59%, with one sign wrong, and 5 of 14 elements' signs were wrong too. For equal times the compounds' differed by 57%, with no sign wrong. With the phonons' own scattering they differed by 39%, with no sign wrong, in the 14 that gave a value. Most of the measurements are of films or were read off figures, and three doubtful ones were left out. Other studies of three of our worst misses, which we looked for only afterwards, differ from those used by up to tenfold and lie nearer to ours, so these figures may overstate our errors up to twofold.", "doubts": ["Some of these results are doubtful; see the notes after them."], "with_the_phonons'_scattering": "Its phonons weren't calculated, so its stability is unchecked too.", "Hall_coefficient_at_295_K_for_assumed_scattering_1e-10_m3_C": {"r²SCAN": {"equal_mean_free_paths": 2.79, "equal_relaxation_times": -1.19}, "PBEsol": {"equal_mean_free_paths": 3.81, "equal_relaxation_times": -0.883}, "LAK": {"equal_mean_free_paths": 0.799, "equal_relaxation_times": -1.82}, "HSE06": {"equal_mean_free_paths": -2.8, "equal_relaxation_times": -4.45}, "r²SCAN with spin–orbit coupling": {"equal_mean_free_paths": 1.91, "equal_relaxation_times": -1.6}}, "its_mean_for_equal_paths": {"sign": "The methods disagree on its sign.", "range_across_methods_1e-10_m3_C": 6.61, "as_percent_of_their_mean_size": 270.0, "equal_times_give_the_opposite_sign_in": ["r²SCAN", "PBEsol", "LAK", "r²SCAN with spin–orbit coupling"]}, "from_that_mean": {"HSE06": {"sign": "as of electrons", "Hall_density_1e22_per_cm3": 2.23, "Hall_density_per_atom": 0.391, "Hall_mobility_for_each_nm_of_path_cm2_V_s": 0.652}}, "by_band_in_r²SCAN_for_equal_paths": {"about": "The bands near the Fermi level, upwards in energy, but for those with next to no part. Two that a screw axis sticks together on a face of the zone count as one.", "bands": [{"percent_of_the_conductivity": 0.2, "part_of_the_mean_Hall_coefficient_1e-10_m3_C": 0.041}, {"percent_of_the_conductivity": 3.8, "part_of_the_mean_Hall_coefficient_1e-10_m3_C": 2.48}, {"percent_of_the_conductivity": 54.3, "part_of_the_mean_Hall_coefficient_1e-10_m3_C": 11.5}, {"percent_of_the_conductivity": 26.9, "part_of_the_mean_Hall_coefficient_1e-10_m3_C": -5.63}, {"percent_of_the_conductivity": 8.1, "part_of_the_mean_Hall_coefficient_1e-10_m3_C": -2.97}, {"percent_of_the_conductivity": 6.7, "part_of_the_mean_Hall_coefficient_1e-10_m3_C": -2.69}]}, "magnetoresistance": {"about": "The rise of the resistivity in a field, in % and to no finer than 0.001, for equal paths. It depends only on the field times the path. A mean is over fields and currents along x, y and z. These values have no lab check.", "transverse_mean": {"r²SCAN": {"100 T nm": 2.1, "1000 T nm": 72.0}, "PBEsol": {"100 T nm": 2.4, "1000 T nm": 74.0}, "LAK": {"100 T nm": 1.7, "1000 T nm": 68.0}, "HSE06": {"100 T nm": 1.2, "1000 T nm": 59.0}, "r²SCAN with spin–orbit coupling": {"100 T nm": 1.8, "1000 T nm": 69.0}}, "longitudinal_mean": {"r²SCAN": {"100 T nm": 1.5, "1000 T nm": 33.0}, "PBEsol": {"100 T nm": 1.6, "1000 T nm": 30.0}, "LAK": {"100 T nm": 1.4, "1000 T nm": 36.0}, "HSE06": {"100 T nm": 1.1, "1000 T nm": 35.0}, "r²SCAN with spin–orbit coupling": {"100 T nm": 1.3, "1000 T nm": 33.0}}}, "Fermi_surface": {"r²SCAN": {"rho_lambda_1e-16_ohm_m2": 38.5, "mean_speed_1e5_m_s": 3.21, "ballistic_conductance_1e15_S_m2": {"(001)": 0.195, "(110)": 0.191, "(111)": 0.195}}, "PBEsol": {"rho_lambda_1e-16_ohm_m2": 37.1, "mean_speed_1e5_m_s": 2.86, "ballistic_conductance_1e15_S_m2": {"(001)": 0.203, "(110)": 0.198, "(111)": 0.202}}, "LAK": {"rho_lambda_1e-16_ohm_m2": 40.4, "mean_speed_1e5_m_s": 3.53, "ballistic_conductance_1e15_S_m2": {"(001)": 0.186, "(110)": 0.183, "(111)": 0.187}}, "HSE06": {"rho_lambda_1e-16_ohm_m2": 43.0, "mean_speed_1e5_m_s": 4.7, "ballistic_conductance_1e15_S_m2": {"(001)": 0.173, "(110)": 0.172, "(111)": 0.177}}, "r²SCAN with spin–orbit coupling": {"rho_lambda_1e-16_ohm_m2": 39.6, "mean_speed_1e5_m_s": 3.13, "ballistic_conductance_1e15_S_m2": {"(001)": 0.19, "(110)": 0.186, "(111)": 0.191}}}, "at_0_K": {"Hall_coefficient_1e-10_m3_C": {"r²SCAN": {"equal_mean_free_paths": 5.17, "equal_relaxation_times": -1.16}, "LAK": {"equal_mean_free_paths": 1.42, "equal_relaxation_times": -2.19}, "HSE06": {"equal_mean_free_paths": -2.88, "equal_relaxation_times": -4.38}}, "largest_change_of_a_component_with_finer_meshes_and_sheets_in_r²SCAN": {"equal_mean_free_paths": {"1e-10_m3_C": 0.015, "percent_of_the_largest_component": 0.3}, "equal_relaxation_times": {"1e-10_m3_C": 0.006, "percent_of_the_largest_component": 0.5}}}, "copper_calculated_likewise": {"Hall_coefficient_at_295_K_1e-10_m3_C": {"with_the_phonons'_scattering": {"r²SCAN": -0.399, "PBEsol": -0.389, "RPBE": -0.477}, "equal_mean_free_paths": {"r²SCAN": -0.357, "PBEsol": -0.358, "LAK": -0.35, "HSE06": -0.375}, "equal_relaxation_times": {"r²SCAN": -0.452, "PBEsol": -0.453, "LAK": -0.444, "HSE06": -0.472}}, "transverse_magnetoresistance_at_100_T_nm_percent": {"r²SCAN": 0.027, "PBEsol": 0.027, "LAK": 0.027, "HSE06": 0.028}}, "structure_in_r²SCAN": {"conventional_cell": {"lengths_A": [11.9039, 11.9039, 11.9039], "angles_deg": [90.0, 90.0, 90.0]}, "primitive_vectors_A": [[0.0, 5.9519, 5.9519], [5.9519, 0.0, 5.9519], [5.9519, 5.9519, 0.0]], "fractional_sites": [["Ru", 0.0, 0.0, 0.0], ["Ru", 0.3766, 0.3766, 0.3766], ["Ru", 0.3766, 0.3766, 0.8702], ["Ru", 0.3766, 0.8702, 0.3766], ["Ru", 0.8702, 0.3766, 0.3766], ["Ru", 0.6234, 0.6234, 0.1298], ["Ru", 0.6234, 0.6234, 0.6234], ["Ru", 0.6234, 0.1298, 0.6234], ["Ru", 0.1298, 0.6234, 0.6234], ["Zn", 0.5, 0.5, 0.5], ["Zn", 0.5, 0.0, 0.0], ["Zn", 0.0, 0.5, 0.5], ["Zn", 0.0, 0.5, 0.0], ["Zn", 0.5, 0.0, 0.5], ["Zn", 0.0, 0.0, 0.5], ["Zn", 0.5, 0.5, 0.0], ["Sb", 0.25, 0.25, 0.25], ["Sb", 0.75, 0.75, 0.75], ["Sb", 0.7737, 0.2263, 0.2263], ["Sb", 0.2263, 0.7737, 0.7737], ["Sb", 0.2263, 0.7737, 0.2263], ["Sb", 0.7737, 0.2263, 0.7737], ["Sb", 0.2263, 0.2263, 0.7737], ["Sb", 0.7737, 0.7737, 0.2263]]}, "notes_on_the_results": {"doubts": ["In HSE06 the program warned of a possible lower state, with a gap or unpaired spins, though true metals can get that warning too. None was searched for.", "The mean Hall coefficient's sign depends on the scattering: r²SCAN's for equal paths is the opposite of that for equal times, and so may be wrong.", "In r²SCAN its bands' parts of the mean Hall coefficient for equal paths nearly cancel, so unequal scattering could change even its sign.", "In LAK and r²SCAN with spin–orbit coupling the Hall tensor's terms change sharply with energy, which our row of energies may not resolve, so at 295 K it may be 10% off or more."]}, "run_times": ["r²SCAN relaxation of the crystal, with a search for lower electronic states, in our DFT code (24 atoms): 165 s on 32 vCPUs (Intel Xeon).", "r²SCAN Fermi sheets at 295 K, with their orbits in a magnetic field, in our DFT code, in which at least one calculation stopped for want of memory: 233 s on 16 vCPUs (Intel Xeon).", "r²SCAN Fermi sheets at 295 K, with their orbits in a magnetic field, in our DFT code (24 atoms): 194 s on 16 vCPUs (AMD EPYC).", "r²SCAN Fermi sheets at 0 K, with their orbits in a magnetic field, in our DFT code, 2 runs (24 atoms): 19 to 56 s each on 16 vCPUs (AMD EPYC, Intel Xeon).", "PBEsol Fermi sheets at 295 K, with their orbits in a magnetic field, in our DFT code, in which at least one calculation stopped for want of memory: 151 s on 16 vCPUs (AMD EPYC).", "PBEsol Fermi sheets at 295 K, with their orbits in a magnetic field, in our DFT code (24 atoms): 131 s on 16 vCPUs (Intel Xeon).", "LAK Fermi sheets at 295 K, with their orbits in a magnetic field, in our DFT code, in which at least one calculation stopped for want of memory: 159 s on 16 vCPUs (Intel Xeon).", "LAK Fermi sheets at 295 K, with their orbits in a magnetic field, in our DFT code (24 atoms): 79 s on 16 vCPUs (AMD EPYC).", "LAK Fermi sheets at 0 K, with their orbits in a magnetic field, in our DFT code (24 atoms): 86 s on 16 vCPUs (Intel Xeon).", "HSE06 Fermi sheets at 295 K, with their orbits in a magnetic field, in our DFT code (24 atoms): 180 s on 16 vCPUs (AMD EPYC).", "HSE06 Fermi sheets at 0 K, with their orbits in a magnetic field, in our DFT code (24 atoms): 174 s on 16 vCPUs (Intel Xeon).", "r²SCAN with spin–orbit coupling Fermi sheets at 295 K, with their orbits in a magnetic field, in our DFT code, in which at least one calculation stopped for want of memory: 302 s on 16 vCPUs (Intel Xeon).", "r²SCAN with spin–orbit coupling Fermi sheets at 295 K, with their orbits in a magnetic field, in our DFT code (24 atoms): 132 s on 16 vCPUs (Intel Xeon).", "r²SCAN Fermi sheets at 295 K, for the sum over their triangles, in our DFT code, in which at least one calculation stopped for want of memory: 145 s on 16 vCPUs (AMD EPYC).", "r²SCAN Fermi sheets at 295 K, for the sum over their triangles, in our DFT code (24 atoms): 296 s on 32 vCPUs (Intel Xeon).", "PBEsol Fermi sheets at 295 K, for the sum over their triangles, in our DFT code, in which at least one calculation stopped for want of memory: 93 s on 16 vCPUs (AMD EPYC).", "PBEsol Fermi sheets at 295 K, for the sum over their triangles, in our DFT code, in which at least one calculation stopped for want of memory: 129 s on 32 vCPUs (AMD EPYC).", "PBEsol Fermi sheets at 295 K, for the sum over their triangles, in our DFT code (24 atoms): 1,236 s on 32 vCPUs (Intel Xeon).", "LAK Fermi sheets at 295 K, for the sum over their triangles, in our DFT code, in which at least one calculation stopped for want of memory: 102 s on 16 vCPUs (AMD EPYC).", "LAK Fermi sheets at 295 K, for the sum over their triangles, in our DFT code (24 atoms): 494 s on 32 vCPUs (Intel Xeon).", "r²SCAN with spin–orbit coupling Fermi sheets at 295 K, for the sum over their triangles, in our DFT code, in which at least one calculation stopped for want of memory: 243 s on 16 vCPUs (AMD EPYC).", "r²SCAN with spin–orbit coupling Fermi sheets at 295 K, for the sum over their triangles, in our DFT code (24 atoms): 386 s on 32 vCPUs (AMD EPYC)."]}